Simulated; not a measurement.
{"formula": "CsRbAu4P2", "space_group": "I-4m2", "property": "Bader charges", "method": {"name": "r²SCAN+rVV10, with Bader's analysis of the density", "program": "our DFT code", "known_error": "In our tests on over 100 crystals, our DFT code's and VASP's mean charges of an element differed by 0.01 e in the median, and by about 0.3 e at most, in perchlorates, where our DFT code's match a calculation with all the electrons."}, "notes": ["A Bader charge is not an oxidation state: in a salt it's usually smaller, and in an alloy it also counts how the atoms share the space.", "Our own script averages the atoms' charges, and gives any maximum of the density on a bond between two like atoms of a non-metal or metalloid to those atoms.", "The values leave out spin–orbit coupling.", "The remaining notes are on the crystal's structure and ground state.", "The gap in r²SCAN+rVV10 is typically 20 to 30% too narrow, by our tests.", "With spin–orbit coupling a gap in r²SCAN+rVV10 is usually too narrow, so it needn't be nearer the real one than the gap without."], "values": {"mean_charges_e": {"Cs": 0.81, "Rb": 0.84, "Au": -0.33, "P": -0.17}, "mean_basin_volumes_Å3": {"Cs": 41.0, "Rb": 32.3, "Au": 32.6, "P": 23.0}}, "structure": {"cell": {"a": 5.925, "c": 14.412}, "sites": [["Cs", "2a", 0, 0, 0], ["Rb", "2c", 0, 0.5, 0.25], ["Au", "8i", 0.2485, 0, 0.3741], ["P", "2b", 0, 0, 0.5], ["P", "2d", 0, 0.5, 0.75]], "relaxed_in": "r²SCAN+rVV10", "starting_structure": "a calculated one from the Open Quantum Materials Database"}, "ground_state": {"method": "r²SCAN+rVV10", "program": "our DFT code", "energy_above_hull_meV_per_atom": 25, "magnetic_order": "none"}, "notes_on_the_results": {"notes": ["The remaining notes are on the crystal's structure and ground state.", "The crystal's relaxation began in space group I-4 with 8 atoms in the primitive cell, and ended within 0.03 Å of the higher symmetry of space group I-4m2."]}, "run_times": {"this_property": ["Our DFT code, r²SCAN+rVV10 single point with Bader charges (8 atoms, 147 k-points): 21 s on 4 vCPUs (AMD EPYC)."]}}